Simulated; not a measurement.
{"formula": "C18H10Cl2N2O2", "space_group": "P-1", "property": "effective masses", "method": {"name": "r²SCAN+rVV10 without spin–orbit coupling or phonons, as the bare bands' conductivity masses, averaged over each edge's carriers at 300 K", "program": "The DFT code and BoltzTraP2 26.3.1", "known_error": "We have no test on crystals of molecules or on bands as narrow as its electrons', whose masses depend strongly on the functional, and whose real carriers often hop as small polarons."}, "notes": ["A carrier's mass is the harmonic mean over directions.", "The distance to the next band is the least at one k-point, among the states within 0.1 eV of the edge.", "A density-of-states mass gives the effective density of states at 300 K, and can lie under the conductivity mass where a band isn't parabolic.", "Coordinates of k are in the reciprocal axes of the conventional cell."], "caution": "The crystal's structure or ground state is in some doubt; see the notes after the results.", "structure": {"cell": {"a": 3.686, "b": 6.735, "c": 14.34, "alpha": 99.08, "beta": 96.95, "gamma": 97.33}, "sites": [["C", "2i", 0.0595, 0.4294, 0.2467], ["C", "2i", 0.0732, 0.3924, 0.8849], ["C", "2i", 0.0999, 0.5683, 0.8454], ["C", "2i", 0.1249, 0.7858, 0.1698], ["C", "2i", 0.2099, 0.2601, 0.4576], ["C", "2i", 0.2606, 0.6103, 0.3012], ["C", "2i", 0.2938, 0.7885, 0.2617], ["C", "2i", 0.3903, 0.4617, 0.4547], ["C", "2i", 0.4263, 0.6095, 0.3977], ["H", "2i", 0.0289, 0.2911, 0.2766], ["H", "2i", 0.146, 0.9239, 0.1399], ["H", "2i", 0.2064, 0.3937, 0.9566], ["H", "2i", 0.2351, 0.0963, 0.5723], ["H", "2i", 0.4469, 0.9294, 0.3026], ["O", "2i", 0.012, 0.866, 0.6012], ["N", "2i", 0.3391, 0.2256, 0.5486], ["Cl", "2i", 0.3429, 0.7927, 0.9142]], "relaxed_in": "r²SCAN+rVV10", "starting_structure": "a measured one from the Crystallography Open Database"}, "values": {"electron_mass_mₑ": 4.6, "electron_masses_by_direction_mₑ": {"at 30° from [101]": 2.6, "at 32° from [10−1]": 5.3, "at 8° from the normal to the ac plane": 14}, "electron_density_of_states_mass_mₑ": 5.0, "effective_density_of_conduction_states_at_300_K_per_cm3": 2.8e+20, "conduction_bottom_at": "zone-boundary point k = (0, 0, 0.5)", "distance_to_the_next_conduction_band_eV": 1.43, "hole_mass_mₑ": 2.9, "hole_masses_by_direction_mₑ": {"at 20° from the normal to the ac plane": 1.7, "at 12° from a": 3.2, "at 6° from the normal to the ab plane": 8.1}, "hole_density_of_states_mass_mₑ": 2.5, "effective_density_of_valence_states_at_300_K_per_cm3": 1e+20, "valence_top_at": "zone-boundary point k = (0.5, 0, 0)", "distance_to_the_next_valence_band_eV": 1.37}, "ground_state": {"method": "r²SCAN+rVV10", "program": "dft", "energy_above_hull_meV_per_atom": 276, "magnetic_order": "none"}, "notes_on_the_results": {"notes": ["The remaining notes are on the crystal's structure and ground state.", "In our tests on crystals of molecules, so narrow a gap in r²SCAN+rVV10 was typically 25 to 40% narrower than HSE06's, which may itself be too narrow."]}, "run_times": {"this_property": ["r²SCAN+rVV10 single point with band energies, 5 runs (34 atoms, 30 k-points): from 13 s (bands at 86 k-points) to 21 s (bands at 295 k-points) on 16 vCPUs (AMD EPYC), summing to 86 s.", "BoltzTraP2, band interpolation and Boltzmann transport (34 atoms, 2 bands, 399 irreducible k-points): 8 s on 4 vCPUs (AMD EPYC).", "Together these used 23 vCPU-minutes."]}}